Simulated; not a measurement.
{"formula": "Sr3CdBr6Cl2", "space_group": "C2/m", "property": "band gap", "method": {"name": "HSE06, without phonons or spin–orbit coupling, but for the values that name the coupling", "program": "dft"}, "values": {"band_gap_eV": 4.42, "gap_type": "direct", "valence_top_at": "Γ", "conduction_bottom_at": "Γ", "least_direct_gap_eV": 4.42, "band_gap_with_spin_orbit_eV": 4.34}, "structure": {"cell": {"a": 14.651, "b": 8.621, "c": 6.403, "beta": 93.37}, "sites": [["Sr", "2a", 0, 0, 0], ["Sr", "4f", 0.25, 0.25, 0.5], ["Cd", "2d", 0, 0.5, 0.5], ["Br", "4i", 0.3517, 0, 0.7492], ["Br", "8j", 0.0816, 0.2641, 0.7507], ["Cl", "4i", 0.1698, 0, 0.2526]], "relaxed_in": "r²SCAN+rVV10", "starting_structure": "a calculated one from the Alexandria database"}, "ground_state": {"method": "r²SCAN+rVV10", "program": "dft", "energy_above_hull_meV_per_atom": 89, "band_gap_eV": 3.72, "magnetic_order": "none"}, "notes_on_the_results": {"notes": ["The gap with spin–orbit coupling is HSE06's, less the 0.08 eV that the coupling takes from the gap in r²SCAN on this structure."], "on_the_method": {"known_error": "In our tests on ten ionic halides to which it gave 4 to 6 eV, HSE06 was 1.1 to 2.6 eV narrower than the measured band gap."}}, "run_times": {"this_property": ["HSE06 single point with band energies (12 atoms, 18 k-points, bands at 4 k-points): 23 s on 16 vCPUs (Intel Xeon).", "r²SCAN single point, 2 runs (12 atoms): 9 s (24 k-points) and 22 s (96 k-points) on 4 vCPUs (Intel Xeon).", "r²SCAN single point with band energies (12 atoms, 24 k-points, bands at 62 k-points): 9 s on 16 vCPUs (Intel Xeon).", "r²SCAN single point with band energies (12 atoms, 24 k-points, bands at 10 k-points): 12 s on 4 vCPUs (Intel Xeon).", "r²SCAN+SOC single point with band energies (12 atoms, 24 k-points, with a search for the band edges over many further k-points): 13 s on 16 vCPUs (Intel Xeon).", "Together these used 15 vCPU-minutes.", "Of these, the runs added for a study of the band edges with spin–orbit coupling (methods run: r²SCAN, r²SCAN+SOC) used 8.7 vCPU-minutes.", "A calculation may also rest on runs that weren't added for it."]}}